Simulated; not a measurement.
{"formula": "Ag2CrF7", "space_group": "C2/c", "property": "refractive index and optical absorption", "method": {"name": "r²SCAN+U by independent particles, moved to HSE06's gap, without excitons, local fields, phonons or spin–orbit coupling", "program": "dft", "known_error": "We have no test on magnets, and in our tests on 54 other crystals with direct gaps over 1.2 eV, it missed the refractive index measured below the gap by 3% on average."}, "notes": ["HSE06 can hold up moments and open a false gap in a compound that is really a metal, as many with one d electron or a mixed valence are.", "The onsets share the error of HSE06's gap. In our tests on 44 magnetic insulators of 3d metals, HSE06 missed the measured gap, mostly an edge of absorption, by 0.7 eV on average, and was usually too wide.", "Coordinates of k are in the reciprocal axes of the conventional cell.", "The remaining notes are on the crystal's structure and ground state.", "r²SCAN+U can choose the wrong magnetic order, or give one to a crystal that really has none."], "caution": "Some of these results are doubtful; see the notes after them.", "structure": {"cell": {"a": 11.504, "b": 6.344, "c": 8.237, "beta": 124.75}, "sites": [["Ag", "8f", 0.1951, 0.0732, 0.2901], ["Cr", "4e", 0, 0.639, 0.25], ["F", "4e", 0, 0.9683, 0.25], ["F", "8f", 0.1123, 0.2834, 0.6576], ["F", "8f", 0.1233, 0.4062, 0.3295], ["F", "8f", 0.1404, 0.2986, 0.0132]], "relaxed_in": "r²SCAN+U (U = 1 eV on Cr)", "starting_structure": "a calculated one from the Alexandria database"}, "values": {"refractive_index_at_long_wavelengths": 3.07, "electronic_permittivity": 11.1, "refractive_index_at_589_nm": 1.64, "refractive_index_at_589_nm_by_polarisation": {"at 9° from a": 0.99, "nearly perpendicular to the ab plane": 1.72, "along b": 2.2}, "birefringence_at_long_wavelengths": 2.863, "birefringence_at_589_nm": 1.214, "abbe_number": null, "onset_of_direct_absorption_at_1_per_μm_eV": 0.66, "onset_above_band_gap_eV": 0.01, "onset_of_direct_absorption_at_10_per_μm_eV": 0.74, "direct_absorption_at_589_nm_per_μm": 6.9, "efficiency_of_an_ideal_solar_cell_0.5_μm_thick_by_direct_absorption_percent": 21.7}, "ground_state": {"method": "r²SCAN+U", "program": "dft", "energy_above_hull_meV_per_atom": 100, "magnetic_order": "ferrimagnetic"}, "notes_on_the_results": {"notes": ["Every transition is moved up by 0.41 eV, which makes the least direct gap 0.66 eV, as in HSE06. That is also its band gap.", "The transition across r²SCAN+U's least direct gap, at a point near k = (0.76, 0.02, −0.21), is weak: its Kane energy 2|p|²/m is 0.13 eV, as a mean over polarisations. No transition at that point up to 3.0 eV higher has a mean Kane energy of 1 eV. But absorption is strong just above that gap, so the transition across the least direct gap doesn't describe the edge.", "The polarisations' onsets lie close together: their spread, from where one reaches 1 per μm to where all do, is 0.08 eV.", "Up to 8 eV, the mean ε₂, smoothed by 0.1 eV, has 8 peaks, of which the lowest in energy and the most prominent are 25 at 0.9 eV, 1.5 at 2.5 eV, 2.4 at 4.7 eV and 2.5 at 7.2 eV.", "Light of 589 nm lies above the direct gap, so the index there is the real part of a complex one, which we haven't tested and which can change fast with the wavelength. The mean index rises by 0.2757 from 656 to 486 nm, for an Abbe number of 2.3, which doesn't count, since the crystal absorbs at or near those wavelengths.", "The mean indices, the absorption, its onsets and the efficiency are from n and k averaged over the three principal polarisations, whose permittivities are the eigenvalues of the complex tensor. The electronic permittivity is the mean of those eigenvalues in the static limit, and so needn't be the mean index squared. At 589 nm the three polarisations have indices of 1.03, 1.70 and 2.20, and coefficients 4πk/λ of 10, 4.8 and 5.6 per μm. The principal polarisations aren't all linear here, so their indices differ from those of linear ones, which give the birefringence. Where the polarisations differ much, a real film or powder can be far from their mean, depending on its grains' size and orientation.", "Sunlight (AM1.5G) offers 61.1 mA/cm² above the band gap of 0.66 eV, of which a film 500 nm thick on a mirror, with no reflection at its front, absorbs 61.1. With only the radiative loss of a perfect absorber with that gap, a film's efficiency would be 21.7%. That is as uncertain as the absorption near the edge.", "Part of the solar current comes from photon energies at which a polarisation has a negative ε₁, and a flat face would reflect over 90% of its light. Leaving those k out would lower the efficiency from 21.7 to 19.4%.", "The shift exceeds the gap that it corrects, so the strength of the absorption near the edge is uncertain. Where that absorption is strong, the index is uncertain too, even at long wavelengths. In a magnet one shift for all transitions is crude, and those within an ion's own shell, which colour many such crystals, are missing.", "The remaining notes are on the crystal's structure and ground state.", "Started from a learned potential's guess instead, DFT relaxes the crystal into another form, with space group P-1 and 13.95 Å³ per atom, which is 62 meV per atom lower, and which the energy above the hull doesn't count.", "The crystal has moments on Ag, which has no U, and in our tests on such compounds so narrow a gap in r²SCAN+U was typically a seventh of HSE06's."]}, "run_times": {"this_property": ["HSE06 single point with band energies, 3 runs (20 atoms, 36 k-points, spin-polarised): from 57 s (bands at 6 k-points) to 62 s (bands at 9 k-points) on 16 vCPUs (AMD EPYC), summing to 3.0 min.", "PBEsol+U single point, 5 runs (20 atoms, 16 k-points, spin-polarised): 9 to 16 s each on 4 vCPUs (AMD EPYC), summing to 65 s.", "PBEsol+U search for the lowest filling of the orbitals (20 atoms, 16 k-points, spin-polarised, light settings): 28 s on 4 vCPUs (AMD EPYC).", "r²SCAN+U single point with independent-particle optics (20 atoms, 180 k-points, 168 bands, k·p interpolation between the k-points, spin-polarised): 52 s on 16 vCPUs (AMD EPYC).", "r²SCAN+U single point with independent-particle optics (20 atoms, 180 k-points, 1 k-point for the optics, 34 empty bands, spin-polarised): 49 s on 16 vCPUs (AMD EPYC).", "Together these used 81 vCPU-minutes."]}}